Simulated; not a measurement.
{"material": "CaZrO₃/SrTiO₃ on CaZrO₃(001)", "family": "junctions of perovskite oxides", "design": {"substrate": "CaZrO3", "face": "001", "first": "CaZrO3", "second": "SrTiO3"}, "junction": "CaZrO₃/SrTiO₃ on CaZrO₃(001)", "structure": "perovskite", "substrate": "CaZrO₃", "face": "(001)", "method": {"program": "dft", "version": "0.2.0 for most permittivities and relaxations of superlattices", "settings": "PAW at 520 eV. Each layer is relaxed in r²SCAN as a strained bulk crystal. Its band edges are those of a dielectric-dependent hybrid, which is PBE0 with its share of exact exchange set once to the inverse of the layer's electronic permittivity in r²SCAN. r²SCAN adds the shifts from a finer k-mesh and from spin–orbit coupling. The potentials at the atoms of an r²SCAN superlattice line up the two layers, whose middles are held while the interfaces relax, and the barriers are the mean of its two interfaces'."}, "check_against_measurements": {"summary": "The barrier for holes was compared with five measured junctions (Schafranek et al., 2011; Treske et al., 2015; Baniecki et al., 2017; Kim et al., 2019; Hoffmann et al., 2026), which are too few for a verdict. Two of the five are photoemission values that their authors think 0.3 and 0.4 eV too small, and two more junctions were left out since laboratories disagree. Its mean error was 0.58 eV in a value, more than the measured values' mean size of 0.34 eV, and 0.43 eV in a change between two junctions, which beats predicting no change (0.73 eV) only through one of the five. Two barriers calculated as 1.1 eV were measured as 0.16 and 0.30 eV, and one calculated as −0.54 eV as 0.15 eV. HSE06, which hadn't been chosen beforehand, did better on the same five, with 0.37 eV in a value and 0.16 eV in a change. The barrier for electrons did worse than predicting no change, with a mean error of 1.2 eV on six junctions, whose values were derived from valence offsets and gaps, or from tunnelling fits that their authors call underestimates (Kim et al., 2017 and 2019; Cho et al., 2021). Alloys and the gaps are unchecked.", "properties": {"barrier for holes": {"bar": "missed, with too few cases, an error in a change of 0.43 eV, against a bar of 0.35 and 0.73 for predicting no change, and an error in a value of 0.58 eV, against a bar of 0.17", "least_change_taken_as_resolved": "0.75 eV"}}, "failed": {"barrier for electrons": "an error in a change of 0.83 eV, against a bar of 0.13 and 0.27 for predicting no change"}}, "warnings": "An alloy is one small ordered cell, the interfaces are undoped, and the atoms don't vibrate. Whether a layer could be grown, or would relax its strain, separate or take another structure, is untested. Each bulk layer keeps a centre of inversion, so a ferroelectric is calculated unpolarised. The superlattice's free planes can polarise. In five junctions with a titanate, barring their moves in the plane changed the r²SCAN line-up by up to 0.05 eV. Relaxed in the DFT code's r²SCAN, eleven alloys' lattice constants lay from 0.1% below to 0.8% above the interpolated ones, so an alloy's strains can be out by that much. Two B cations in equal amounts are in rock-salt order, whose gap may be far from a random alloy's. The layers share an AO plane at one interface and a BO₂ plane at the other, and the barriers are the mean of the two. Those planes leave no charge even where the cations' valences differ, so any electron gas is left out.", "definitions": "The barrier for electrons is the second layer's conduction edge less the first's, and that for holes is the first's valence edge less the second's. Of the four methods, the last is the result, and the only one that the check against measurements speaks of. The substrate only sets the lattice in the plane. Strain is positive under tension, against a lattice that in an alloy is interpolated linearly between calculated ones.", "barriers_from_the_first_layer_into_the_second_eV": {"r²SCAN": {"electrons": -1.866, "holes": -0.429}, "HSE06": {"electrons": -1.808, "holes": -0.466}, "dielectric-dependent hybrid": {"electrons": -2.021, "holes": -0.803}, "that hybrid with spin–orbit coupling": {"electrons": -2.022, "holes": -0.793}}, "calculated_alignment": "straddling (type I)", "layers": [{"material": "CaZrO₃", "is_an_ordered_model_of_an_alloy": false, "strains_along_the_cell_vectors_in_the_plane_percent": [0.0, 0.0], "principal_strains_in_the_plane_percent": [-0.0, -0.0], "strain_along_the_growth_percent": -0.02, "mean_bonds_A": {"Zr–O": 2.099}, "mean_B_O_B_angles_degrees": {"in the plane": 146.1, "across the plane": 144.3}, "electronic_permittivity_r2scan": 4.26, "share_of_exact_exchange": 0.235, "orbitals_of_the_edges_r2scan": {"valence": {"O 2p": 0.99, "Zr 4p": 0.01}, "conduction": {"O 2p": 0.031, "Zr 4d": 0.968}}, "gap_eV": {"r²SCAN": 4.497, "HSE06": 5.56, "dielectric-dependent hybrid": 6.168, "that hybrid with spin–orbit coupling": 6.155}, "structure_before_relaxing_A": {"symbols": ["O", "O", "O", "O", "O", "O", "O", "O", "O", "O", "O", "O", "Zr", "Zr", "Zr", "Zr", "Ca", "Ca", "Ca", "Ca"], "cell": [[5.671, 0.0, 0.0], [0.0, 5.671, 0.0], [0.0, 0.0, 8.02]], "positions": [[1.275975, 1.559525, -0.2005], [4.111475, 1.275975, 0.2005], [1.559525, 4.395025, -0.2005], [4.395025, 4.111475, 0.2005], [0.28355, 0.0, 2.005], [2.55195, 2.8355, 2.005], [1.275975, 1.559525, 4.2105], [4.111475, 1.275975, 3.8095], [1.559525, 4.395025, 4.2105], [4.395025, 4.111475, 3.8095], [-0.28355, 0.0, 6.015], [3.11905, 2.8355, 6.015], [0.0, 0.0, 0.0], [2.8355, 2.8355, 0.0], [0.0, 0.0, 4.01], [2.8355, 2.8355, 4.01], [2.8355, 0.0, 2.005], [0.0, 2.8355, 2.005], [2.8355, 0.0, 6.015], [0.0, 2.8355, 6.015]]}, "structure_after_relaxing_A": {"symbols": ["O", "O", "O", "O", "O", "O", "O", "O", "O", "O", "O", "O", "Zr", "Zr", "Zr", "Zr", "Ca", "Ca", "Ca", "Ca"], "cell": [[5.671, 0.0, 0.0], [0.0, 5.671, 0.0], [0.0, 0.0, 8.018091]], "positions": [[1.128148, 1.7058, 7.564826], [3.963648, 1.1297, 0.453265], [1.707352, 4.5413, 7.564826], [4.542852, 3.9652, 0.453265], [0.603674, 0.229431, 2.004523], [2.231826, 3.064931, 2.004523], [1.128148, 1.7058, 4.46231], [3.963648, 1.1297, 3.555781], [1.707352, 4.5413, 4.46231], [4.542852, 3.9652, 3.555781], [5.067326, -0.229431, 6.013568], [3.439174, 2.606069, 6.013568], [0.0, 0.0, -0.0], [2.8355, 2.8355, -0.0], [0.0, 0.0, 4.009045], [2.8355, 2.8355, 4.009045], [2.89674, -0.261351, 2.004523], [-0.06124, 2.574149, 2.004523], [2.77426, 0.261351, 6.013568], [0.06124, 3.096851, 6.013568]]}}, {"material": "SrTiO₃", "is_an_ordered_model_of_an_alloy": false, "strains_along_the_cell_vectors_in_the_plane_percent": [2.66, 2.66], "principal_strains_in_the_plane_percent": [2.66, 2.66], "strain_along_the_growth_percent": -1.6, "mean_bonds_A": {"Ti–O": 1.981}, "mean_B_O_B_angles_degrees": {"in the plane": 174.2, "across the plane": 171.1}, "electronic_permittivity_r2scan": 5.71, "share_of_exact_exchange": 0.175, "orbitals_of_the_edges_r2scan": {"valence": {"O 2p": 0.998}, "conduction": {"O 2p": 0.008, "Ti 3d": 0.992}}, "gap_eV": {"r²SCAN": 2.203, "HSE06": 3.286, "dielectric-dependent hybrid": 3.344, "that hybrid with spin–orbit coupling": 3.34}, "structure_before_relaxing_A": {"symbols": ["O", "O", "O", "O", "O", "O", "O", "O", "O", "O", "O", "O", "Ti", "Ti", "Ti", "Ti", "Sr", "Sr", "Sr", "Sr"], "cell": [[5.671, 0.0, 0.0], [0.0, 5.671, 0.0], [0.0, 0.0, 7.689864]], "positions": [[1.275975, 1.559525, -0.192249], [4.111475, 1.275975, 0.192249], [1.559525, 4.395025, -0.192249], [4.395025, 4.111475, 0.192249], [0.283546, 0.0, 1.922466], [2.551954, 2.8355, 1.922466], [1.275975, 1.559525, 4.037181], [4.111475, 1.275975, 3.652682], [1.559525, 4.395025, 4.037181], [4.395025, 4.111475, 3.652682], [-0.283546, 0.0, 5.767398], [3.119046, 2.8355, 5.767398], [0.0, 0.0, 0.0], [2.8355, 2.8355, 0.0], [0.0, 0.0, 3.844932], [2.8355, 2.8355, 3.844932], [2.8355, 0.0, 1.922466], [0.0, 2.8355, 1.922466], [2.8355, 0.0, 5.767398], [0.0, 2.8355, 5.767398]]}, "structure_after_relaxing_A": {"symbols": ["O", "O", "O", "O", "O", "O", "O", "O", "O", "O", "O", "O", "Ti", "Ti", "Ti", "Ti", "Sr", "Sr", "Sr", "Sr"], "cell": [[5.671, 0.0, 0.0], [0.0, 5.671, 0.0], [0.0, 0.0, 7.686782]], "positions": [[1.417642, 1.417879, 7.585993], [4.253142, 1.417621, 0.100789], [1.417858, 4.253379, 7.585993], [4.253358, 4.253121, 0.100789], [0.150359, 2.2e-05, 1.921695], [2.685141, 2.835522, 1.921695], [1.417642, 1.417879, 3.94418], [4.253142, 1.417621, 3.742602], [1.417858, 4.253379, 3.94418], [4.253358, 4.253121, 3.742602], [5.520641, -2.2e-05, 5.765086], [2.985859, 2.835478, 5.765086], [-0.0, 0.0, 0.0], [2.8355, 2.8355, 0.0], [-0.0, 0.0, 3.843391], [2.8355, 2.8355, 3.843391], [2.830147, -3.1e-05, 1.921695], [0.005353, 2.835469, 1.921695], [2.840853, 3.1e-05, 5.765086], [-0.005353, 2.835531, 5.765086]]}}], "superlattice": {"thicknesses_A": {"CaZrO₃": 22.0, "SrTiO₃": 25.0}, "atoms_held": [1, 3, 6, 8, 11, 14, 17, 20, 23, 26, 29, 31, 34, 36, 39, 42, 45, 48, 51, 53, 56, 59, 63, 66, 70, 73, 76, 79, 82, 85, 89, 92, 95, 98, 102, 105, 108, 111, 115, 118], "structure_before_relaxing_A": {"symbols": ["O", "O", "O", "O", "O", "O", "O", "O", "O", "O", "O", "O", "O", "O", "O", "O", "O", "O", "O", "O", "O", "O", "O", "O", "O", "O", "O", "O", "O", "O", "O", "O", "O", "Zr", "Zr", "Zr", "Zr", "Zr", "Zr", "Zr", "Zr", "Zr", "Zr", "Zr", "Ca", "Ca", "Ca", "Ca", "Ca", "Ca", "Ca", "Ca", "Ca", "Ca", "Ca", "O", "O", "O", "O", "O", "O", "O", "O", "O", "O", "O", "O", "O", "O", "O", "O", "O", "O", "O", "O", "O", "O", "O", "O", "O", "O", "O", "O", "O", "O", "O", "O", "O", "O", "O", "O", "O", "O", "O", "Ti", "Ti", "Ti", "Ti", "Ti", "Ti", "Ti", "Ti", "Ti", "Ti", "Ti", "Ti", "Ti", "Sr", "Sr", "Sr", "Sr", "Sr", "Sr", "Sr", "Sr", "Sr", "Sr", "Sr", "Sr", "Sr"], "cell": [[5.671, 0.0, 0.0], [0.0, 5.671, 0.0], [0.0, 0.0, 47.031792]], "positions": [[1.128148, 1.7058, 46.578527], [1.128148, 1.7058, 7.564826], [1.128148, 1.7058, 15.582917], [3.963648, 1.1297, 8.471356], [3.963648, 1.1297, 16.489447], [1.707352, 4.5413, 46.578527], [1.707352, 4.5413, 7.564826], [1.707352, 4.5413, 15.582917], [4.542852, 3.9652, 8.471356], [4.542852, 3.9652, 16.489447], [0.603674, 0.229431, 2.004523], [0.603674, 0.229431, 10.022614], [0.603674, 0.229431, 18.040705], [2.231826, 3.064931, 2.004523], [2.231826, 3.064931, 10.022614], [2.231826, 3.064931, 18.040705], [1.128148, 1.7058, 4.46231], [1.128148, 1.7058, 12.480401], [1.128148, 1.7058, 20.498492], [3.963648, 1.1297, 3.555781], [3.963648, 1.1297, 11.573872], [3.963648, 1.1297, 19.591963], [1.707352, 4.5413, 4.46231], [1.707352, 4.5413, 12.480401], [1.707352, 4.5413, 20.498492], [4.542852, 3.9652, 3.555781], [4.542852, 3.9652, 11.573872], [4.542852, 3.9652, 19.591963], [5.067326, 5.441569, 6.013568], [5.067326, 5.441569, 14.031659], [3.439174, 2.606069, 6.013568], [3.439174, 2.606069, 14.031659], [3.439174, 2.606069, 22.04975], [0.0, 0.0, 0.0], [0.0, 0.0, 8.018091], [0.0, 0.0, 16.036182], [2.8355, 2.8355, 8.018091], [2.8355, 2.8355, 16.036182], [0.0, 0.0, 4.009045], [0.0, 0.0, 12.027136], [0.0, 0.0, 20.045227], [2.8355, 2.8355, 4.009045], [2.8355, 2.8355, 12.027136], [2.8355, 2.8355, 20.045227], [2.89674, 5.409649, 2.004523], [2.89674, 5.409649, 10.022614], [2.89674, 5.409649, 18.040705], [5.60976, 2.574149, 2.004523], [5.60976, 2.574149, 10.022614], [5.60976, 2.574149, 18.040705], [2.77426, 0.261351, 6.013568], [2.77426, 0.261351, 14.031659], [0.06124, 3.096851, 6.013568], [0.06124, 3.096851, 14.031659], [0.06124, 3.096851, 22.04975], [1.417642, 1.417879, 23.870657], [1.417642, 1.417879, 31.557439], [1.417642, 1.417879, 39.244221], [4.253142, 1.417621, 24.072235], [4.253142, 1.417621, 31.759017], [4.253142, 1.417621, 39.445799], [4.253142, 1.417621, 0.100789], [1.417858, 4.253379, 23.870657], [1.417858, 4.253379, 31.557439], [1.417858, 4.253379, 39.244221], [4.253358, 4.253121, 24.072235], [4.253358, 4.253121, 31.759017], [4.253358, 4.253121, 39.445799], [4.253358, 4.253121, 0.100789], [0.150359, 2.2e-05, 25.893141], [0.150359, 2.2e-05, 33.579923], [0.150359, 2.2e-05, 41.266705], [2.685141, 2.835522, 25.893141], [2.685141, 2.835522, 33.579923], [2.685141, 2.835522, 41.266705], [1.417642, 1.417879, 27.915626], [1.417642, 1.417879, 35.602408], [1.417642, 1.417879, 43.28919], [4.253142, 1.417621, 27.714048], [4.253142, 1.417621, 35.40083], [4.253142, 1.417621, 43.087612], [1.417858, 4.253379, 27.915626], [1.417858, 4.253379, 35.602408], [1.417858, 4.253379, 43.28919], [4.253358, 4.253121, 27.714048], [4.253358, 4.253121, 35.40083], [4.253358, 4.253121, 43.087612], [5.520641, 5.670978, 22.04975], [5.520641, 5.670978, 29.736532], [5.520641, 5.670978, 37.423314], [5.520641, 5.670978, 45.110096], [2.985859, 2.835478, 29.736532], [2.985859, 2.835478, 37.423314], [2.985859, 2.835478, 45.110096], [0.0, 0.0, 23.971446], [0.0, 0.0, 31.658228], [0.0, 0.0, 39.34501], [2.8355, 2.8355, 23.971446], [2.8355, 2.8355, 31.658228], [2.8355, 2.8355, 39.34501], [2.8355, 2.8355, 0.0], [0.0, 0.0, 27.814837], [0.0, 0.0, 35.501619], [0.0, 0.0, 43.188401], [2.8355, 2.8355, 27.814837], [2.8355, 2.8355, 35.501619], [2.8355, 2.8355, 43.188401], [2.830147, 5.670969, 25.893141], [2.830147, 5.670969, 33.579923], [2.830147, 5.670969, 41.266705], [0.005353, 2.835469, 25.893141], [0.005353, 2.835469, 33.579923], [0.005353, 2.835469, 41.266705], [2.840853, 3.1e-05, 22.04975], [2.840853, 3.1e-05, 29.736532], [2.840853, 3.1e-05, 37.423314], [2.840853, 3.1e-05, 45.110096], [5.665647, 2.835531, 29.736532], [5.665647, 2.835531, 37.423314], [5.665647, 2.835531, 45.110096]]}, "structure_after_relaxing_A": {"symbols": ["O", "O", "O", "O", "O", "O", "O", "O", "O", "O", "O", "O", "O", "O", "O", "O", "O", "O", "O", "O", "O", "O", "O", "O", "O", "O", "O", "O", "O", "O", "O", "O", "O", "Zr", "Zr", "Zr", "Zr", "Zr", "Zr", "Zr", "Zr", "Zr", "Zr", "Zr", "Ca", "Ca", "Ca", "Ca", "Ca", "Ca", "Ca", "Ca", "Ca", "Ca", "Ca", "O", "O", "O", "O", "O", "O", "O", "O", "O", "O", "O", "O", "O", "O", "O", "O", "O", "O", "O", "O", "O", "O", "O", "O", "O", "O", "O", "O", "O", "O", "O", "O", "O", "O", "O", "O", "O", "O", "O", "Ti", "Ti", "Ti", "Ti", "Ti", "Ti", "Ti", "Ti", "Ti", "Ti", "Ti", "Ti", "Ti", "Sr", "Sr", "Sr", "Sr", "Sr", "Sr", "Sr", "Sr", "Sr", "Sr", "Sr", "Sr", "Sr"], "cell": [[5.671, 0.0, 0.0], [0.0, 5.671, 0.0], [0.0, 0.0, 47.031792]], "positions": [[1.265283, 1.682653, 46.837522], [1.128148, 1.7058, 7.564826], [1.13484, 1.698623, 15.560225], [3.963648, 1.1297, 8.471356], [3.959599, 1.134409, 16.501238], [1.679106, 4.439227, 46.854729], [1.707352, 4.5413, 7.564826], [1.695782, 4.537554, 15.584853], [4.542852, 3.9652, 8.471356], [4.535961, 3.974539, 16.505061], [0.57074, 0.227103, 2.052632], [0.603674, 0.229431, 10.022614], [0.593417, 0.270981, 18.03786], [2.315216, 2.998904, 1.973885], [2.231826, 3.064931, 10.022614], [2.225632, 3.042221, 18.032057], [1.139349, 1.67453, 4.482092], [1.128148, 1.7058, 12.480401], [1.039697, 1.805764, 20.497455], [3.928745, 1.077442, 3.558231], [3.963648, 1.1297, 11.573872], [3.950116, 1.153761, 19.662597], [1.689615, 4.501163, 4.451148], [1.707352, 4.5413, 12.480401], [1.758725, 4.621612, 20.320104], [4.565392, 3.922239, 3.555184], [4.542852, 3.9652, 11.573872], [4.513243, 4.011631, 19.63605], [5.050732, 5.427848, 6.023025], [5.067326, 5.441569, 14.031659], [3.447686, 2.595498, 6.009598], [3.439174, 2.606069, 14.031659], [3.274911, 2.786451, 22.092856], [0.021369, -0.067354, 0.095995], [0.0, 0.0, 8.018091], [-0.00631, 0.011636, 16.034173], [2.8355, 2.8355, 8.018091], [2.832004, 2.837313, 16.033374], [-0.024049, -0.006073, 4.037018], [0.0, 0.0, 12.027136], [0.028053, 0.010724, 20.025871], [2.850181, 2.817205, 4.01374], [2.8355, 2.8355, 12.027136], [2.781925, 2.837402, 20.032338], [2.868716, 5.396945, 1.928816], [2.89674, 5.409649, 10.022614], [2.891031, 5.409359, 18.080421], [5.607617, 2.589718, 1.937417], [5.60976, 2.574149, 10.022614], [5.586631, 2.600541, 18.080618], [2.757235, 0.254093, 5.99819], [2.77426, 0.261351, 14.031659], [0.071528, 3.090094, 6.007321], [0.06124, 3.096851, 14.031659], [-0.013714, 3.047972, 22.214835], [1.318796, 1.443435, 23.762901], [1.417642, 1.417879, 31.557439], [1.39644, 1.498851, 39.231131], [4.247277, 1.357658, 24.161091], [4.253142, 1.417621, 31.759017], [4.189087, 1.417283, 39.46446], [4.008925, 1.278496, 0.376533], [1.47062, 4.227985, 23.796462], [1.417858, 4.253379, 31.557439], [1.437366, 4.335846, 39.229175], [4.242065, 4.204254, 24.215677], [4.253358, 4.253121, 31.759017], [4.319351, 4.254971, 39.462795], [4.420754, 4.027921, 0.383819], [0.238844, -0.053754, 25.895452], [0.150359, 2.2e-05, 33.579923], [0.193775, 0.075899, 41.262846], [2.614583, 2.741384, 25.900782], [2.685141, 2.835522, 33.579923], [2.643698, 2.913939, 41.267674], [1.431734, 1.347717, 27.963483], [1.417642, 1.417879, 35.602408], [1.442608, 1.474827, 43.326464], [4.317944, 1.405148, 27.69558], [4.253142, 1.417621, 35.40083], [4.228537, 1.463643, 43.025038], [1.416137, 4.184497, 27.943434], [1.417858, 4.253379, 35.602408], [1.396095, 4.310627, 43.332717], [4.201122, 4.240114, 27.681354], [4.253358, 4.253121, 35.40083], [4.280091, 4.293415, 43.036813], [5.340599, 5.466786, 22.102628], [5.502886, 5.625722, 29.738398], [5.520641, 5.670978, 37.423314], [5.402253, 5.72832, 45.077098], [3.009461, 2.801967, 29.738528], [2.985859, 2.835478, 37.423314], [3.101628, 2.847204, 45.131306], [-0.021157, 0.165453, 23.972552], [0.0, 0.0, 31.658228], [0.008577, -0.132681, 39.34372], [2.86925, 2.998408, 23.976165], [2.8355, 2.8355, 31.658228], [2.826589, 2.702904, 39.360734], [2.758729, 2.767281, 0.102969], [0.020903, 0.141679, 27.813488], [0.0, 0.0, 35.501619], [-0.008202, -0.127003, 43.168897], [2.832373, 2.974069, 27.810634], [2.8355, 2.8355, 35.501619], [2.849542, 2.711057, 43.215607], [2.834789, 5.783293, 25.938365], [2.830147, 5.670969, 33.579923], [2.826238, 5.5609, 41.25142], [0.027116, 2.949564, 25.923715], [0.005353, 2.835469, 33.579923], [0.013213, 2.723047, 41.249004], [2.835505, 0.157201, 22.151925], [2.854628, 0.050049, 29.764707], [2.840853, 3.1e-05, 37.423314], [2.845117, -0.010543, 45.047906], [5.660887, 2.888615, 29.760304], [5.665647, 2.835531, 37.423314], [5.649561, 2.810923, 45.040758]]}}, "run_times": ["r²SCAN relaxation of a strained layer in the DFT code, 4 runs (20 atoms): 23 to 65 s each on 16 vCPUs (AMD EPYC, Intel Xeon).", "r²SCAN bands and permittivity of a strained layer in the DFT code, 2 runs (20 atoms): 91 to 131 s each on 16 vCPUs (Intel Xeon).", "r²SCAN, HSE06, dielectric-dependent hybrid and spin–orbit levels of a strained layer in the DFT code, 2 runs (20 atoms): 105 to 171 s each on 16 vCPUs (AMD EPYC, Intel Xeon).", "r²SCAN relaxation of the superlattice (120 atoms): 281 s on 16 vCPUs (Intel Xeon)."]}